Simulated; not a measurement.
{"formula": "WSi2", "space_group": "I4/mmm", "property": "barrier to an atom's migration", "of": {"atom": "Si", "mechanism": "interstitial", "path": "the easiest that leads in all three directions"}, "method": {"name": "r²SCAN in a supercell, on paths from nudged elastic bands in the learned potential PET-MAD", "program": "The DFT code, with UPET 0.3.1 and ASE 3.30 for the paths"}, "notes": ["The barrier is the least energy, above the lowest form of one isolated interstitial, at which the hops that were found join into one network in three directions. The energy to make the interstitial, its binding to other defects, and zero-point motion are left out.", "The supercell has 48 atoms and repeats every 9.1 Å, with the crystal's lattice held. The interstitial is neutral, since the crystal is a metal.", "The potential's own values, the hops' lengths and the size corrections come from structures that the learned potential PET-MAD relaxed and DFT didn't. The potential was trained on r²SCAN.", "Each energy has its own size correction, for the strain between the defect and its periodic copies, which the potential finds in a cell of 288 atoms.", "The atoms may move in turn, so at the saddle the one that moves farthest needn't be in the bottleneck.", "Fixed settings of the search for hops, unless a run says otherwise: BFGS relaxes the defect's forms to 0.015 eV/Å or for 150 steps, whichever comes first. A band starts with 5 to 9 images between its ends, and has springs of 1 eV/Å² and the improved tangent. FIRE moves it to 0.3 eV/Å or for 25 steps, and then, with its top image climbing and looser limits for the others, to 0.04 eV/Å or for 80 steps. A band that passes a resting place is split there. A top image that hasn't settled is then moved on its own, by BFGS. A hop is given up if its ends relax to other places, if over 0.12 eV/Å is left on its top image, or if an atom jumps over 2.2 Å between images. In a larger cell BFGS relaxes each form and saddle to 0.01 eV/Å or for 110 steps, with a saddle kept from moving along its band. Any band still running 120 minutes into the search is stopped, and so is any relaxation at 180 minutes.", "Fixed settings of DFT's correction of a hop: it takes up to 10 quasi-Newton steps, which start from the potential's force constants and move no atom over 0.2 Å. They end once the next is predicted to change the energy by under 0.02 eV, or 0.06 after the last that is allowed, and that change is added. A saddle whose first forces reach 0.15 eV/Å (rms) is also tested by a step off it.", "The values leave out spin–orbit coupling."], "caution": "Some of these results are doubtful; see the notes after them.", "structure": {"cell": {"a": 3.212, "c": 7.803}, "sites": [["W", "2a", 0, 0, 0], ["Si", "4e", 0, 0, 0.3349]], "relaxed_in": "r²SCAN", "starting_structure": "a measured one from the Crystallography Open Database"}, "values": {"barrier_in_all_three_directions_eV": 2.15, "hops_calculated_in_DFT": [{"between": "two like interstitial sites", "atoms_move_by_Å": [4.83, 1.74], "saddle_above_the_lowest_form_eV": 2.15}, {"between": "two like interstitial sites", "atoms_move_by_Å": [3.61, 1.73], "saddle_above_the_lowest_form_eV": 2.16}, {"between": "two like interstitial sites", "length_Å": 3.89, "direction": "along c", "saddle_above_the_lowest_form_eV": 2.16}, {"between": "two like interstitial sites", "atoms_move_by_Å": [3.61, 1.74], "saddle_above_the_lowest_form_eV": 2.43}, {"between": "two like interstitial sites", "length_Å": 5.04, "direction": "along ⟨201⟩", "saddle_above_the_lowest_form_eV": 2.56}, {"between": "two like interstitial sites", "atoms_move_by_Å": [3.61, 1.74], "saddle_above_the_lowest_form_eV": 2.58}], "neighbours_of_the_atom_that_moves_farthest": {"at_the_limiting_saddle": "2 Si at 2.13 Å and 4 W at 2.29 to 2.56 Å", "nearest_other_atom_there": "Si at 3.19 Å", "nearest_Si_there_had_they_not_moved": "1.32 to 1.35 Å"}, "size_correction_in_the_barrier_eV": -0.16, "by_the_learned_potential_alone": {"barrier_in_all_three_directions_eV": 2.72, "energies_along_the_limiting_hop_without_size_correction_eV": [0.0, 0.53, 1.28, 2.88, 1.77, 0.01, 0.38, 0.55, 0.28, 0.01, 0.27, 0.55, 0.38, 0.01], "limiting_hop_bows_by_Å": 1.4}}, "ground_state": {"method": "r²SCAN", "program": "dft", "energy_above_hull_meV_per_atom": 0, "magnetic_order": "none"}, "notes_on_the_results": {"notes": ["As the potential relaxes it, without DFT, the interstitial is at (0.00, 0.50, 0.25), with 4 Si at 2.17 Å and 4 W at 2.52 Å.", "In the potential, and before any correction for the cell's size, the limiting hop has a resting place on the way, 2.87 eV below the saddle.", "On the potential's interstitial and saddle, r²SCAN found forces of 0.23 eV/Å (rms). Relaxing them in r²SCAN moved atoms by up to 0.12 Å. That took 1 step for the interstitial and 2 steps for the saddle.", "The easiest path, which crosses the crystal in the ab plane, takes 0.41 eV, by a calculation that rests partly on structures which only the potential relaxed.", "In the supercell the potential has 0.55 eV for the saddle that limits its own easiest path, and on the same structures, with no atom moved, a second potential, PET-OMat, has 0.62 eV.", "The search follows a limited number of forms and hops, and can miss a lower path. Of 22 candidate hops, 21 were followed to a saddle.", "The remaining notes are on the crystal's structure and ground state.", "Learned potentials relaxed some other structures of this formula and put them higher, and DFT didn't calculate them, so one may still be lower."]}, "run_times": {"this_property": ["The learned potential PET-MAD, relaxations and nudged elastic bands for an interstitial's hops (49 atoms, at least 21 paths, minima and saddles relaxed again with 289 atoms): 31 min on 16 vCPUs (AMD EPYC).", "The learned potential PET-MAD, finite-difference Hessian to precondition DFT's steps, 7 runs (49 atoms): 27 to 51 s each on 4 vCPUs (AMD EPYC), summing to 4.2 min.", "r²SCAN single point, 23 runs (49 atoms, 5×5×5 k-mesh): 43 s to 3.1 min each on 16 vCPUs, summing to 34 min.", "Together these used 18 vCPU-hours."]}}